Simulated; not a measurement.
{"formula": "CsCd(NO2)3", "space_group": "R3", "property": "Pockels effect", "method": {"name": "r²SCAN perturbation theory for χ⁽²⁾, the Raman tensors, the Born charges and the vibrations at Γ, in a clamped cell at 0 K and at low optical frequency", "program": "The DFT code, with our own scripts for combining those by Veithen, Gonze and Ghosez's formula", "known_error": "In our tests on ten bulk crystals with gaps over 1.5 eV in r²SCAN, a main entry was typically 16% from the measured one and 0.6 to 1.3 times it, but three or four times off against films of AlN and GaN, and other entries were rougher."}, "notes": ["r is in Voigt's notation, with x along a and z along c. Symmetry gives the entries that aren't listed, and all change sign in the inverted crystal.", "Each largest value is over all polarisations of the light and directions of the field. The field's sense, which isn't given, is the one that makes r positive, and its parts' signs follow that.", "A field E changes the refractive index n by −n³rE/2.", "The remaining notes are on the crystal's structure and ground state.", "The gap in r²SCAN is typically 20 to 30% too narrow, by our tests."], "caution": "The crystal's structure or ground state is in some doubt; see the notes after the results.", "structure": {"cell": {"a": 7.731, "c": 9.396}, "sites": [["Cs", "3a", 0, 0, 0], ["Cd", "3a", 0, 0, 0.4632], ["N", "9b", 0.1776, 0.3869, 0.3056], ["O", "9b", 0.0098, 0.2348, 0.2854], ["O", "9b", 0.1042, 0.7253, 0.4077]], "relaxed_in": "r²SCAN", "starting_structure": "a measured one from the Crystallography Open Database"}, "values": {"largest_r_pm_per_V": 2.9, "largest_n3r_pm_per_V": 14.0, "largest_n3r_over_the_permittivity_along_the_field_pm_per_V": 2.5, "of_the_largest_r": {"light_polarised": "along c", "field": "along c", "electrons_part_pm_per_V": 3.06, "ions_part_pm_per_V": -0.16, "clamped_permittivity_along_the_field": 5.6, "vibrations_that_give_most": [{"frequency_cm-1": 137, "part_pm_per_V": 1.15, "kinetic_energy": "44% on O, 28% on Cd and 25% on N"}, {"frequency_cm-1": 156, "part_pm_per_V": -1.07, "kinetic_energy": "78% on O and 18% on N"}, {"frequency_cm-1": 239, "part_pm_per_V": -0.4, "kinetic_energy": "71% on O and 20% on N"}]}, "r_pm_per_V": {"r33": 2.9, "r11": -0.84, "r13": 0.64, "r41": -0.51, "r51": 0.49, "r22": 0.41}, "electrons_parts_pm_per_V": {"r33": 3.06, "r11": -0.25, "r13": 0.98, "r41": 0.0, "r51": 0.98, "r22": 0.18}, "ions_parts_pm_per_V": {"r33": -0.16, "r11": -0.59, "r13": -0.34, "r41": -0.51, "r51": -0.49, "r22": 0.22}, "refractive_indices_for_light_polarised": {"across c": 1.696, "along c": 1.689}}, "ground_state": {"method": "r²SCAN", "program": "dft", "energy_above_hull_meV_per_atom": 101, "magnetic_order": "none"}, "notes_on_the_results": {"notes": ["The electrons' response keeps r²SCAN's own gap, which is about 2.8 eV on its k-mesh, though a mesh can miss the band edges. The cell is clamped, as above its acoustic resonances, so the part that a piezoelectric strain adds is left out.", "The product n³r is largest for about the same light and field as r.", "The ratio of n³r to the clamped permittivity along the field is largest for about the same light and field as r.", "The remaining notes are on the crystal's structure and ground state.", "Learned potentials relaxed some other structures of this formula and put them higher, and DFT didn't calculate them, so one may still be lower."]}, "run_times": {"this_property": ["r²SCAN DFPT Raman tensors and χ⁽²⁾ with their ground state (11 atoms, 5×5×5 k-mesh, further k-points of its own for the field's response): 41 s on 16 vCPUs (Intel Xeon).", "r²SCAN DFPT Γ-point phonons, permittivity and Born charges with their ground state (11 atoms, 108 k-points, further k-points of its own for the field's response): 19 s on 16 vCPUs (AMD EPYC).", "Together these used 16 vCPU-minutes."]}}